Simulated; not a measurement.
{"formula": "CeCu2NpO2Se2", "space_group": "P4mm", "property": "band gap", "method": {"name": "HSE06, without phonons or spin–orbit coupling", "program": "dft", "known_error": "We have no test on such magnets, and in our tests on four magnetic dioxides of actinides HSE06 missed the measured gap by 0.3 eV on average."}, "notes": ["HSE06 with spin–orbit coupling isn't set up here for magnets.", "Spin–orbit coupling, which is left out, splits a partly filled f shell, and may change this gap markedly.", "The remaining notes are on the crystal's structure and ground state.", "r²SCAN leaves the 4f electron of trivalent Ce at the Fermi level, which can make an insulator a metal. A partly filled 4f shell has several states in r²SCAN, and a calculation can end in one that is up to 0.1 eV per atom above the lowest. r²SCAN binds monovalent Cu in oxides too weakly against divalent Cu and the metal, by about 0.1 eV for each Cu atom in our test against measurement. So it makes Cu₂O unstable against CuO and Cu, though the real one is stable.", "A partly filled 5f shell has several states in r²SCAN, and a calculation can end in one that is up to 0.1 eV per atom above the lowest, with another gap and another ranking of the magnetic orders.", "The ground state's moments on neptunium are the spins alone, without the orbital moments that spin–orbit coupling brings. The real moments on neptunium, and their order, may be quite different, or they may vanish.", "r²SCAN puts the filled 5f levels of neptunium too high and the empty ones too low, so the real gap may be much wider than r²SCAN's.", "r²SCAN can choose the wrong magnetic order, or give one to a crystal that really has none."], "caution": "The crystal's structure or ground state is in some doubt; see the notes after the results.", "structure": {"cell": {"a": 3.991, "c": 8.762}, "sites": [["Ce", "1a", 0, 0, 0], ["Cu", "2c", 0.5, 0, 0.3629], ["Np", "1b", 0.5, 0.5, 0.7174], ["O", "2c", 0.5, 0, 0.859], ["Se", "1a", 0, 0, 0.5352], ["Se", "1b", 0.5, 0.5, 0.1908]], "relaxed_in": "r²SCAN", "starting_structure": "a calculated one from the Open Quantum Materials Database"}, "values": {"band_gap_eV": 1.87, "gap_type": null, "least_direct_gap_eV": null, "band_gap_with_spin_orbit_eV": null}, "ground_state": {"method": "r²SCAN", "program": "dft", "energy_above_hull_meV_per_atom": 66, "band_gap_eV": 0.4, "magnetic_order": "ferrimagnetic", "kind_of_order_is_decided_in_this_method": false}, "notes_on_the_results": {"notes": ["Whether the gap is direct is left open, since the calculated cell, of 16 atoms, is nearly 2 copies of a smaller one, whose bands it folds together.", "The remaining notes are on the crystal's structure and ground state.", "The magnetic order is undecided, since the states that were compared may fill their orbitals differently.", "An earlier run with moments ended about 11 meV per atom below the ground state that is given, in a state of the electrons that the final runs didn't find again. So the crystal's energy is probably too high by about that, and the differences between its magnetic orders are in doubt.", "In its magnetic order, a distortion shifts atoms by up to 0.01 Å, which is averaged out in the structure that is given."]}, "run_times": {"this_property": ["HSE06 single point with band energies, with its SCF unconverged, 2 runs (16 atoms, 36 k-points, bands at 5 k-points, spin-polarised): 2.5 to 2.9 min each on 16 vCPUs.", "PBEsol+U single point, with its SCF unconverged (16 atoms, 8 k-points, spin-polarised): 2.0 min on 4 vCPUs (Intel Xeon).", "PBEsol+U single point, 2 runs (16 atoms, 8 k-points, spin-polarised): 43 s to 14 min each on 4 vCPUs (Intel Xeon).", "PBEsol+U search for the lowest filling of the orbitals (16 atoms, 8 k-points, spin-polarised, light settings): 11 min on 4 vCPUs (Intel Xeon).", "HSE06 single point with band energies (16 atoms, 36 k-points, bands at 5 k-points, spin-polarised): 71 min on 16 vCPUs (Intel Xeon).", "Together these used 22 vCPU-hours."]}}